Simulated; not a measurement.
{"formula": "CaNb4O11", "space_group": "P6_322", "property": "Pockels effect", "method": {"name": "r²SCAN perturbation theory for χ⁽²⁾, the Raman tensors, the Born charges and the vibrations at Γ, in a clamped cell at 0 K and at low optical frequency", "program": "The DFT code, with our own scripts for combining those by Veithen, Gonze and Ghosez's formula", "known_error": "In our tests on ten bulk crystals with gaps over 1.5 eV in r²SCAN, a main entry was typically 16% from the measured one and 0.6 to 1.3 times it, but three or four times off against films of AlN and GaN, and other entries were rougher."}, "notes": ["r is in Voigt's notation, with x along a and z along c. Symmetry gives the entries that aren't listed, and all change sign in the inverted crystal.", "Each largest value is over all polarisations of the light and directions of the field. The field's sense, which isn't given, is the one that makes r positive, and its parts' signs follow that.", "A field E changes the refractive index n by −n³rE/2.", "The remaining notes are on the crystal's structure and ground state.", "In a wide-gap oxide of Ti, V, Nb, Ta, Mo or W, the gap in r²SCAN is typically 0 to 15% below the measured edge of absorption, by our tests."], "caution": "The crystal's structure or ground state is in some doubt; see the notes after the results.", "values": {"largest_r_pm_per_V": 2.15, "largest_n3r_pm_per_V": 28.2, "largest_n3r_over_the_permittivity_along_the_field_pm_per_V": 0.45, "of_the_largest_r": {"light_polarised": "at θ = 45° from z, at any φ", "field": "at θ = 90° from z and at the light's φ plus 90°", "electrons_part_pm_per_V": 0.0, "ions_part_pm_per_V": 2.15, "clamped_permittivity_along_the_field": 62.7, "vibrations_that_give_most": [{"frequency_cm-1": 103, "part_pm_per_V": 3.03, "kinetic_energy": "81% on Nb and 11% on O"}, {"frequency_cm-1": 186, "part_pm_per_V": -0.81, "kinetic_energy": "43% on O, 37% on Ca and 20% on Nb"}]}, "r_pm_per_V": {"r41": -2.15}, "electrons_parts_pm_per_V": {"r41": 0.0}, "ions_parts_pm_per_V": {"r41": -2.15}, "refractive_indices_for_light_polarised": {"across c": 2.324, "along c": 2.395}}, "structure": {"cell": {"a": 6.235, "c": 12.281}, "sites": [["Ca", "2c", "1/3", "2/3", 0.25], ["Nb", "2d", "1/3", "2/3", 0.75], ["Nb", "6g", 0.6426, 0, 0], ["O", "4f", "1/3", "2/3", 0.0345], ["O", "6g", 0.2436, 0, 0], ["O", "12i", 0.0546, 0.4368, 0.6553]], "relaxed_in": "r²SCAN", "starting_structure": "a guess, made by putting other elements into another crystal's structure, and relaxing or resizing it with learned potentials"}, "ground_state": {"method": "r²SCAN", "program": "dft", "energy_above_hull_meV_per_atom": 2, "magnetic_order": "none"}, "notes_on_the_results": {"notes": ["The electrons' response keeps r²SCAN's own gap, which is about 3.3 eV on its k-mesh, though a mesh can miss the band edges. The cell is clamped, as above its acoustic resonances, so the part that a piezoelectric strain adds is left out.", "The product n³r is largest for about the same light and field as r.", "The ratio of n³r to the clamped permittivity along the field is largest for about the same light and field as r.", "The remaining notes are on the crystal's structure and ground state.", "In a separate calculation of its elastic constants at 0 K, a strain lowered the structure's energy, so it came out mechanically unstable. These values are for it undistorted."]}, "run_times": {"this_property": ["r²SCAN DFPT Raman tensors and χ⁽²⁾ with their ground state (32 atoms, 18 k-points, 75-point k-mesh for the density and further k-points of its own for the field's response): 2.8 min on 16 vCPUs (AMD EPYC).", "r²SCAN DFPT Γ-point phonons, permittivity and Born charges with their ground state (32 atoms, 32 k-points, further k-points of its own for the field's response): 65 s on 16 vCPUs (AMD EPYC).", "r²SCAN DFPT Γ-point phonons with their ground state (32 atoms, 108 k-points): 3.1 min on 16 vCPUs (AMD EPYC).", "Together these used 1.9 vCPU-hours."]}}